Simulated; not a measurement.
{"formula": "Fe3Al", "space_group": "R-3m", "property": "magnetocrystalline anisotropy and orbital moments", "method": {"name": "r²SCAN with spin–orbit coupling, in the projected form, by second variation, summed by tetrahedra, without the spins' canting", "program": "dft", "known_error": "On 20 ferromagnetic metals in our tests, given their measured structures and orders, it had the measured easy direction for 16 and the anisotropy constant within a factor of two for 10, but another order can reverse its sign. r²SCAN has no unique form for spins that can tilt. On 60 random magnets with small cells, in the DFT code but with smearing, older PAW data and coarser k-meshes, the spin–orbit part in its multicollinear form, which we trust less, differed from the projected form's by a median of 21%, and had the other sign for 6."}, "notes": ["The anisotropy is for 0 K, and includes the dipolar energy. We haven't tested the orbital moments against measurements.", "The remaining notes are on the crystal's structure and ground state.", "r²SCAN puts the magnetic metals Cr, Fe and Co too low in energy beside many of their compounds, so one that has been made can seem unstable, most of all where that element is among its competing phases.", "r²SCAN can give a metal moments that are too large, or that the real one lacks, and can choose the wrong order."], "caution": "The crystal's structure or ground state is in some doubt; see the notes after the results.", "values": {"anisotropy_constant_MJ_per_m3": -0.21, "anisotropy_energy_meV_per_magnetic_atom": -0.022, "easy_plane_at_right_angles_to": "c", "direction_is_clear_of_the_k_point_error": true, "field_that_turns_it_out_of_the_plane_T": 0.3, "spin_magnetisation_T": 1.82, "orbital_moments_μB": {"spins along c": {"Fe": 0.056, "Al": -0.003}, "spins along a": {"Fe": 0.053, "Al": -0.001}}}, "measured": ["Measured on Fe3Al (phase not stated): magnetic anisotropy constant 0.004 MJ/m³ (quenched, disordered, 13.9 wt% Al).", "Measured on Fe3Al (Fe3Al-type ordered, Fm-3m): magnetic anisotropy constant -0.019 MJ/m³ (80 K, K1, annealed, ordered).", "Measured on Fe3Al (Fm-3m): saturation magnetisation 1.1 T (293 K).", "Measured on Fe3Al (phase not stated): saturation magnetisation 1.4 T (13 wt% Al)."], "structure": {"cell": {"a": 8.214, "c": 2.521}, "sites": [["Fe", "9d", 0.5, 0, 0.5], ["Al", "3b", 0, 0, 0.5]], "relaxed_in": "r²SCAN", "starting_structure": "a calculated one from the Alexandria database"}, "ground_state": {"method": "r²SCAN", "program": "dft", "energy_above_hull_meV_per_atom": 56, "magnetic_order": "ferromagnetic"}, "notes_on_the_results": {"notes": ["Spin–orbit coupling is added to the collinear state by second variation. In r²SCAN the spin moments within atomic spheres are Fe 2.72, Al −0.11 μB.", "The spins lie in the plane at right angles to c. Along c they cost 0.0219 meV per magnetic atom more, so K = −0.214 MJ/m³, to within about 0.023 from the k-points and how they are summed.", "In meV per magnetic atom, the energy along a less that along c is made of −0.044 from spin–orbit coupling in second variation with smearing, +0.001 from removing the smearing and +0.021 from the dipolar fields between the atoms (without a sample's shape). Half the change in each element's spin–orbit energy is Fe −0.044, Al +0.000. That splits what two elements cause together equally between them, and would add up to the first part if second order were exact.", "Orbital moments are means over a site's atoms, projected on orthogonalised (Löwdin) atomic orbitals, in second variation, and positive where parallel to the atom's spin.", "As a magnet it has no easy axis, and so no magnetic hardness.", "The dipolar part is summed over the spin density of the run without spin–orbit coupling. It leaves out each atom's field on itself, taking an atom to be all the points that lie nearest to it. With touching spheres as the atoms, it would be +0.020 meV per magnetic atom, in place of +0.021.", "In its projected form, r²SCAN sees the spin density only along the direction that is being tested, so a tilt of the spins away from that direction has no exchange field. Symmetry lets the spins cant when they lie along some of these directions. The projected form leaves out the energy of that canting, which can exceed the whole anisotropy, and reverse its sign.", "The finest k-mesh has 8,192 points. The directions' energies are summed on it by tetrahedra, which have no smearing but converge more slowly with the k-mesh. The density, the spin and orbital moments and the elements' shares have a Gaussian smearing of 0.1 eV. The PAW data and the cutoff, of 561 eV, are the defaults of the DFT code.", "The remaining notes are on the crystal's structure and ground state.", "The crystal lies 56 meV per atom above another structure of this formula, one from our own calculations in space group R-3m too but with its atoms arranged differently.", "Another structure of this formula, one from the Materials Project in space group Fm-3m, lies 10 meV per atom below the crystal."]}, "run_times": {"this_property": ["r²SCAN single point (4 atoms, 1,024 k-points, spin-polarised): 17 s on 4 vCPUs (Intel Xeon).", "NumPy and SciPy, dipolar sum over the spin density: 2 s on 4 vCPUs (Intel Xeon).", "r²SCAN single point with force-theorem magnetic anisotropy, continued from the converged state (4 atoms, 1,024 k-points, 8,192-point k-mesh for the non-self-consistent bands, spin-polarised): 2.7 min on 4 vCPUs (Intel Xeon).", "Together these used 12 vCPU-minutes."]}}